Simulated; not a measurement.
{"formula": "SrZr(PO4)2", "space_group": "P-1", "property": "point defect", "of": {"defect": "Sr on Zr's site"}, "method": {"name": "r²SCAN supercell at one k-point, searched from several starting structures in PBEsol, relaxed in VASP, given its energies by single points in our DFT code, corrected for its size, and set against HSE06's band edges", "program": "VASP 6.6.1 for the supercells' structures, with our DFT code for their energies, our DFT code for the band edges and the permittivity, and pydefect 0.10.1 for the correction", "known_error": "This sort of defect wasn't checked systematically, but donors' levels deeper than 0.1 eV were 0.4 eV from measured ones on average, and anion vacancies' 0.6 eV, and localised holes were up to 0.8 eV too deep; formation energies were 0.5 eV off for Schottky and Frenkel pairs, nearly all in halides, and a like calculation of neutral oxygen vacancies was 0.8 eV off. All those tests but the oxygen vacancies' had VASP's energies for the supercells, and not our DFT code's. The cells weren't relaxed again in our DFT code, which would usually change the energies only slightly. A capture's relaxation and emission peak are more sensitive to that."}, "notes": ["Charges from 0 to −2 were calculated, in a supercell of 96 atoms whose images lie 10.8 Å apart. There, at one mean-value k-point, away from Γ, VASP relaxed nine defect structures with PBEsol, and then, with r²SCAN, the best at each charge that the defect held. A relaxation stops, often at its first step in the second functional, once it is predicted to gain under 4 meV more in the first or 8 meV in the second, and that gain is counted. One that runs out of steps may have up to 50 meV left. The size correction (after Kumagai and Oba) uses a static permittivity of 8.6 to 11.8 by axis.", "The remaining notes are on the crystal's structure and ground state.", "The gap in r²SCAN is typically 20 to 30% too narrow, by our tests."], "caution": "Some of these results are doubtful; see the notes after them.", "values": {"host_band_gap_eV": 6.1, "stable_charges": [0, -1, -2], "further_charges_may_be_stable": true, "transition_levels": [{"charges": "0/-1", "above_valence_band_eV": null, "below_conduction_band_eV": null}, {"charges": "-1/-2", "above_valence_band_eV": 2.23, "below_conduction_band_eV": 3.87, "kind": "hole localised at the defect"}], "formation_energy_with_fermi_level_at_valence_band_top_eV": {"0": null, "-1": 4.81, "-2": 7.04}, "formation_energy_with_fermi_level_in_mid_gap_eV": 0.94, "growth_for_these_energies": {"favours_the_defect": "most", "chemical_potentials_from_elements_at_0_K_eV": {"Sr": -6.75, "Zr": -9.18}, "in_equilibrium_with": ["O₂ gas at 1000 K and 1 bar", "solid Sr₃(PO₄)₂ from the Materials Project", "solid SrZr₄(PO₄)₆ from the Materials Project", "solid Sr₂P₂O₇ from the Materials Project"]}, "opposite_growth": {"chemical_potentials_from_elements_at_0_K_eV": {"Sr": -4.21, "Zr": -4.11}, "in_equilibrium_with": ["elemental P", "solid Sr₃(PO₄)₂ from the Materials Project", "solid SrZr₄(PO₄)₆ from the Materials Project", "solid ZrO₂ from the Materials Project"], "adds_to_formation_energy_eV": 2.53}, "unpaired_electrons": {"-1": 1, "-2": 0}, "capture_of_a_carrier": {"charge_before": -1, "captures": "electron", "zero_phonon_line_eV": 3.87, "relaxation_energy_eV": 1.48, "mean_phonon_energy_meV": 76, "huang_rhys_factor": 19.4, "classical_barrier_to_nonradiative_capture_eV": 0.97, "emission_peak_if_radiative_eV": 2.39, "emission_width_at_300_K_eV": 0.83}}, "structure": {"cell": {"a": 5.143, "b": 7.753, "c": 7.911, "alpha": 92.6, "beta": 95.97, "gamma": 90.35}, "sites": [["Sr", "2i", 0.1988, 0.0241, 0.2705], ["Zr", "2i", 0.1614, 0.5268, 0.2224], ["P", "2i", 0.2847, 0.2492, 0.872], ["P", "2i", 0.2995, 0.7098, 0.6251], ["O", "2i", 0.0617, 0.6858, 0.7281], ["O", "2i", 0.0878, 0.2574, 0.7091], ["O", "2i", 0.192, 0.4175, 0.9663], ["O", "2i", 0.2387, 0.0872, 0.961], ["O", "2i", 0.2697, 0.5803, 0.4732], ["O", "2i", 0.3105, 0.8971, 0.5778], ["O", "2i", 0.4301, 0.7266, 0.1679], ["O", "2i", 0.4518, 0.3335, 0.2594]], "relaxed_in": "r²SCAN", "starting_structure": "a calculated one from the Materials Project"}, "ground_state": {"method": "r²SCAN", "program": "our DFT code", "energy_above_hull_meV_per_atom": 5, "magnetic_order": "none"}, "notes_on_the_results": {"notes": ["Aligned by the mean electrostatic potential, HSE06's valence-band top lies 0.82 eV below r²SCAN's, and its conduction-band bottom 0.43 eV above r²SCAN's, whose gap is 4.85 eV with the supercell's settings. Unless it is said below, a deep level stays put while those edges move, so its depth changes by that edge's shift.", "The formation energies and levels are from single points in our DFT code with r²SCAN, at the same k-point, on the structures that VASP relaxed: the perfect cell's and the defect's at charges of 0, −1 and −2, and also as the trapped hole distorts it. The elements' energies are our DFT code's too, as the chemical potentials are. The structures, the spins, the orbitals that decide which states count, the band masses and the relaxation that follows a capture are VASP's. So are r²SCAN's own gap and band edges above, and the energy by which the perfect crystal traps a carrier, which therefore compares only roughly with the energies here.", "The level (0/−1) isn't given: a further hole may well be held like the one before it, but this method can't show how deeply. At the level (−1/−2) the hole is localised on a pair of O that were 2.48 Å apart. Its energy is taken from the orbital that it empties, in the distorted cell with that orbital filled, since r²SCAN would spread it out, and moves with the valence-band top from r²SCAN to HSE06. It isn't known whether the defect can turn positive.", "At a charge of −2, it has 7 O at 2.41 to 2.67 Å, where Zr had 7 O at 2.03 to 2.29 Å, and lies 0.3 Å off the site, and one O atom has moved 1.1 Å away from the defect's site. At a charge of −1 the defect has the localised hole. It is shared by two O, which close from 2.48 to 2.26 Å and hold 55% and 39% of its orbital.", "These energies put the crystal 5 meV per atom above its competing phases of other formulas, which is within the functional's error, so it is taken as level with them, which narrows the chemical potentials' range or fixes them.", "At a charge of −1 the defect can capture an electron from the conduction-band bottom, which frees 3.87 eV. The atoms then move, by 3.7 amu^½ Å in mass-weighted distance, and give 1.48 eV to phonons, so the emission peaks at 2.39 eV. Of that relaxation, 0.38 eV is the correction for the cell's size, mostly for the ions' polarisation beyond it. The motion and its forces are only those within the cell. By the forces that set off that motion, the phonons' mean energy is 76 meV, and so the Huang–Rhys factor is 19. That makes the band 0.79 eV wide at half its height in the cold, and 0.83 eV at 300 K. The two states' parabolas cross 0.97 eV up, which is the classical barrier to capture without light. Any error in HSE06's gap passes into these energies. Stiff modes rule the phonons' mean energy, so the Huang–Rhys factor is a lower bound. The electron is taken from its band's edge, though by this method it first traps itself in this crystal, by 0.94 eV, which would lower the zero-phonon line by as much. In our tests in GaN, this method's emission peaks were 0.15 to 0.9 eV too low.", "These further numbers aren't settled. By r²SCAN's own states, at 0, −1 and −2, without the trapped one, (0/−1) lies 0.39 eV inside the valence band.", "By this method a hole also traps itself in the perfect crystal, by 1.15 eV, so no more than the rest of its depth binds it to the defect.", "These numbers aren't settled, and are only for information. With the Fermi level at the valence-band top, the formation energy came out at 4.57 eV or less at a charge of 0. A bound isn't a run's energy, but that of the next charge with a weakly bound carrier added.", "O₂ is taken as no richer than at 1000 K and 1 bar, and all else is at 0 K. With the Fermi level less than 2.58 eV below the conduction-band bottom its energy is below zero, so it would form until it had pushed the Fermi level back. The supercell's shape and volume were held, and the strain around this Sr reaches its images, so the formation energies may be too high or too low.", "Only the nearest neighbours are listed, so longer bonds may be left out. HSE06 often makes so wide a gap too narrow, by a few tenths of an eV or, in the widest, by over 2 eV, so levels may lie further from one edge or both than is given, and one just inside the true gap may be missed. The edges' error also passes into the formation energies of charged states, and of those with a shallow or localised carrier."]}, "run_times": {"this_property": ["Our DFT code, r²SCAN single point (24 atoms, 36 k-points): 18 s on 4 vCPUs (Intel Xeon).", "Our DFT code, HSE06 single point with band energies (24 atoms, 16 k-points, bands at 2 k-points): 95 s on 16 vCPUs (AMD EPYC).", "Our DFT code, r²SCAN single point with band energies (24 atoms, 64 k-points, bands at 4 k-points): 11 s on 16 vCPUs (AMD EPYC).", "Our DFT code, r²SCAN DFPT Γ-point phonons, permittivity and Born charges with their ground state (24 atoms, 36 k-points, further k-points of its own for the field's response): 63 s on 16 vCPUs (AMD EPYC).", "pydefect, finite-size charge corrections, 19 runs: 2 to 4 s each on 4 vCPUs (AMD EPYC), summing to 51 s.", "Our DFT code, r²SCAN single point, 5 runs (96 atoms, 1 k-point): from 41 s to 98 s (spin-polarised, charged cell) on 4 vCPUs (Intel Xeon), summing to 4.7 min.", "Our DFT code, r²SCAN single point with band energies (24 atoms, 64 k-points, bands at 14 k-points): 41 s on 4 vCPUs (Intel Xeon).", "Its runs, timed or not, include those on the perfect crystal, and any on an element, but not those behind its hull of competing phases."]}}